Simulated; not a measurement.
{"formula": "NbMn4Ir", "space_group": "F-43m", "property": "magnetic moments under pressure", "method": {"name": "r²SCAN, from cells of slightly less and more volume with the shape and atoms relaxed, at 0 K", "program": "dft", "known_error": "In our tests of r²SCAN on three strongly magnetic metals, the net moment's fall with pressure was within 12% of the measured one in two of them, but three times too small in YFe₂, and in 29 crystals whose d ln m/d ln V was 1 or more, another meta-GGA found no magnetic order in half, and typically differed by a factor of two in the rest."}, "notes": ["r²SCAN can give V, Cr or Mn moments that are too large, or that the real metal lacks, and may then make it far too soft. In one test, on ten metals in which a third or more of the atoms were of those elements and had at least 1 μB, three bulk moduli were 24 to 43% below the measured ones, and the rest within 18%.", "The values leave out spin–orbit coupling.", "The remaining notes are on the crystal's structure and ground state.", "r²SCAN can give a metal moments that are too large, or that the real one lacks, and can choose the wrong order."], "caution": "The crystal's structure or ground state is in some doubt; see the notes after the results.", "values": {"log_moment_slope_with_log_volume": 1.87, "hydrostatic_bulk_modulus_GPa": 105}, "structure": {"cell": {"a": 6.915}, "sites": [["Nb", "4a", 0, 0, 0], ["Mn", "16e", 0.6234, 0.6234, 0.6234], ["Ir", "4c", 0.25, 0.25, 0.25]], "relaxed_in": "r²SCAN", "starting_structure": "a calculated one from the Alexandria database"}, "ground_state": {"method": "r²SCAN", "program": "dft", "energy_above_hull_meV_per_atom": 181, "magnetic_order": "antiferromagnetic"}, "notes_on_the_results": {"notes": ["With 2% less and more volume (steps of 0.02 in ln V), and the shape and atoms relaxed, in the same magnetic order, the pressure changes by +2.17 and −2.02 GPa, which is a bulk modulus of 105 GPa.", "The integral of the spin density's size, which is 2.19 μB per atom, changes by −3.90% when squeezed and by +3.57% when stretched, so d ln m/d ln V is 1.87.", "The remaining notes are on the crystal's structure and ground state.", "In its magnetic order, a distortion strains the crystal by up to 1.4% and shifts atoms by up to 0.05 Å, which is averaged out in the structure that is given."]}, "run_times": {"this_property": ["r²SCAN relaxation in a fixed cell, 7 runs (12 atoms, 490 k-points, spin-polarised): from 19 s (1 step) to 2.6 min (4 steps) on 16 vCPUs, summing to 6.2 min."]}}